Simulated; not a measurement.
{"property": "migration barrier, by several methods", "host": "HfSiO4", "host_structure": "zircon-type", "defect": "interstitial P", "charge": -1, "unpaired_electrons": 0, "definition": "The highest point of the lowest path that was found on which the guest can travel without end in at least one direction, counted from the defect's lowest form (a form is a relaxed local minimum), at a fixed charge and spin. As for diffusion in equilibrium, the path needn't pass through that form, though a guest that starts there has to get out of it first. The guest may take a host atom's site while that atom stays beside it (within 3.3 Å for the lowest form, unless the path has a lower one, and about 4.7 Å on the way, or 0.3 Å more in the larger cell). It leaves out the energy to form the defect, and any trapping at others. That path is r²SCAN's, for travel along [0 0 1]. A rough first look in r²SCAN tried the charges +5, +3, +1 and −1. This one was taken as the lowest of those over part of the gap. It needn't be the stable one at a given Fermi level.", "in_every_method": "The structures are r²SCAN's, in fixed supercells on the host's r²SCAN lattice, and the other methods' values are at those. A method shares the doubts of those that it builds on. There is no zero-point, thermal or spin–orbit term, and the two functionals have no added dispersion term. The values are for supercells with no spin polarisation, and a state with opposite moments on two parts of the defect can be lower. A charged cell has a uniform background, and no correction, which would nearly cancel in a barrier.", "check_against_measurements": "The only measured barriers of interstitials in oxides were of H, Li and He in TiO₂, SnO₂ and In₂O₃. The methods agreed far better with each other than with those. The search can miss a lower form or path, which no later method would mend, and a measured barrier can include trapping or be along a harder direction.", "methods": [{"method": "r²SCAN", "program": "dft", "how": "Plane-wave PAW DFT, on the host's r²SCAN lattice, with the supercell fixed and all atoms free. Forms were relaxed from many starts and joined by climbing-image elastic bands, in r²SCAN at 420 eV, in 96 sites with one mean-value k-point. The search then went on from its low forms and hops in 324 sites with the Γ point. In all it took 127 relaxations and 87 bands in r²SCAN. r²SCAN's barrier is from single points on the deciding structures, at 520 eV with one mean-value k-point. Those runs were made earlier, and aren't among the times below.", "known_error": "It missed 5 measured barriers in oxides by 0.42 eV on average (at worst 1.16 too low).", "barrier_eV": 0.94}, {"method": "HSE06", "program": "dft", "how": "r²SCAN's value, plus the change from r²SCAN to HSE06 in self-consistent single points, in 96 sites at 520 eV with one mean-value k-point.", "known_error": "It missed 5 measured barriers in oxides by 0.44 eV on average (at worst 1.17 too low).", "barrier_eV": 1.01}, {"method": "RPA+ on r²SCAN's orbitals", "program": "dft", "how": "r²SCAN's value, plus the change from r²SCAN to exact exchange with random-phase correlation and a local short-range correction, evaluated once on r²SCAN's orbitals. That is for the whole cell of 96 sites at 500 eV, without the cores' correlation, at the one k-point (½, ½, 0).", "known_error": "It missed 5 measured barriers in oxides by 0.47 eV on average (at worst 1.16 too low). Another k-point moved its change by up to 0.24 eV in a test with a small gap, and by 0.03 or less in four others.", "barrier_eV": 0.95, "each_run_with_its_scf": ["30.4 minutes on 32 vCPUs, with 29 GiB", "38.8 minutes on 32 vCPUs, with 29 GiB"]}, {"method": "RPA+ on HSE06's orbitals", "program": "dft", "how": "HSE06's value, plus the change from HSE06 to exact exchange with random-phase correlation and a local short-range correction, evaluated once on HSE06's orbitals. That is for the whole cell of 96 sites at 500 eV, without the cores' correlation, at the one k-point (½, ½, 0).", "known_error": "It missed 5 measured barriers in oxides by 0.47 eV on average (at worst 1.16 too low). Other k-points moved its change by up to 0.05 eV in five hops in Si and Ge.", "barrier_eV": 0.96, "each_run_with_its_scf": ["45.5 minutes on 32 vCPUs, with 43 GiB", "40.2 minutes on 32 vCPUs, with 42 GiB"]}, {"method": "CCSD(T) embedded in RPA+", "program": "dft", "how": "The value in RPA+ on HSE06's orbitals, plus the change when coupled cluster with singles, doubles and perturbative triples replaces it for 22 electrons on and around 1 P, 2 O and 2 Si, in the same cell and at the same k-point. It keeps about 8 to 11 virtual natural orbitals for each occupied one, with an MP2 correction for more. The rest of the crystal stays in RPA+.", "known_error": "It missed 5 measured barriers in oxides by 0.46 eV on average (at worst 1.13 too low). A larger region or more virtual orbitals moved it by up to 0.03 eV in five simple closed-shell hops.", "barrier_eV": 0.96, "each_run_with_its_scf_and_rpa": ["67.0 minutes on 32 vCPUs, with 43 GiB", "66.6 minutes on 32 vCPUs, with 42 GiB"]}], "warnings_in_those_runs": {"correlation_precision": "With these settings, the correlated method runs partly below double precision."}, "structures": {"about": "r²SCAN's places in the smaller cell, in Å, of the atoms near the change, at the minimum and then at the saddle, where like atoms are paired by nearness. The saddle needn't lie beside the minimum, so the arrows needn't show a single hop, and an atom's periodic image may be nearer to the guest than the place that is shown. A star marks CCSD(T)'s region.", "unit_cell_ang": [[6.582, 0.0, 0.0], [0.0, 6.582, 0.0], [0.0, 0.0, 5.971]], "supercell_ang": [[-6.582, 6.582, 5.971], [6.582, -6.582, 5.971], [6.582, 6.582, -5.971]], "atoms": ["P* 0.00 0.00 0.00 → 1.29 0.40 0.68", "O* -1.60 -0.03 0.33 → -0.12 -0.17 -0.28", "O* -3.70 -0.15 0.64 → -2.87 -0.07 0.52", "Si* -2.84 -1.12 -0.45 → -2.86 -1.30 -0.55", "Si* 0.45 -1.65 1.16 → 0.51 -1.49 1.09", "Hf -2.82 1.85 0.92 → -2.84 2.01 0.96", "Hf 0.37 -1.33 -2.14 → 0.39 -1.30 -2.04", "Hf -2.92 -1.31 2.42 → -2.83 -1.29 2.44", "Hf 0.50 2.29 -0.61 → 0.32 2.11 -0.67", "O 1.67 2.12 1.37 → 1.89 2.46 1.71", "O -5.03 -1.46 2.14 → -4.91 -1.29 2.01", "Si 0.44 2.03 2.42 → 0.49 1.91 2.36", "O -1.70 -1.39 -1.69 → -1.69 -1.34 -1.68", "O -2.79 -2.45 0.55 → -2.82 -2.50 0.52", "O 0.53 -2.68 -0.06 → 0.48 -2.55 -0.12", "O 0.47 0.78 -2.54 → 0.46 0.81 -2.47", "O -2.78 0.76 2.84 → -2.81 0.79 2.85", "O -4.05 -1.26 -1.62 → -4.10 -1.34 -1.61", "O -1.59 2.14 -1.00 → -1.72 2.04 -0.97", "O -0.77 -1.67 2.22 → -0.76 -1.42 2.09", "O -4.93 2.07 1.35 → -4.92 1.98 1.38", "O -0.80 2.24 1.40 → -0.79 2.18 1.35", "O -6.25 -0.09 -0.10 → -6.15 -0.12 -0.12", "O -4.03 1.98 -0.98 → -4.12 1.99 -0.97", "O 3.64 -0.08 0.55 → 3.96 -0.11 0.57", "O 1.69 -1.51 2.16 → 1.66 -1.80 2.24", "Si -6.15 -1.30 0.97 → -6.14 -1.32 0.96", "O 2.52 2.00 -0.97 → 2.51 2.25 -0.99", "Hf 3.73 2.00 0.96 → 3.74 2.04 0.95", "O 0.43 0.76 3.45 → 0.44 0.74 3.55", "O 2.44 -1.27 -1.60 → 2.50 -1.23 -1.57", "Si 3.67 -1.30 -0.54 → 3.74 -1.28 -0.52", "O 3.72 0.78 2.87 → 3.70 0.76 2.87", "Si -2.81 2.03 -2.05 → -2.91 1.98 -2.05"]}, "run_times": ["r²SCAN single point, in the DFT code, 2 runs (97 atoms): 11 to 12 s each on 16 vCPUs (AMD EPYC).", "HSE06 single point, in the DFT code, 2 runs (97 atoms): 58 to 74 s each on 16 vCPUs (AMD EPYC).", "RPA+ single point on r²SCAN's orbitals, in the DFT code, 2 runs (97 atoms): 1,827 to 2,332 s each on 32 vCPUs (AMD EPYC).", "RPA+ single point on HSE06's orbitals, in the DFT code, 2 runs (97 atoms): 2,412 to 2,730 s each on 32 vCPUs (AMD EPYC).", "CCSD(T) within RPA+ single point on HSE06's orbitals, in the DFT code, 2 runs (97 atoms): 3,999 to 4,023 s each on 32 vCPUs (AMD EPYC)."]}